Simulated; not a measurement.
{"formula": "Y2Rh2Al", "space_group": "C2/c", "property": "Bader charges", "method": {"name": "r²SCAN, with Bader's analysis of the density", "program": "our DFT code", "known_error": "In our tests on over 100 crystals, our DFT code's and VASP's mean charges of an element differed by 0.01 e in the median, and by about 0.3 e at most, in perchlorates, where our DFT code's match a calculation with all the electrons."}, "notes": ["A Bader charge is not an oxidation state: in a salt it's usually smaller, and in an alloy it also counts how the atoms share the space.", "Our own script averages the atoms' charges, and gives any maximum of the density on a bond between two like atoms of a non-metal or metalloid to those atoms.", "Electrons between the atoms, as in an electride, count as an atom's unless the density has a maximum there."], "caution": "The crystal's structure or ground state is in some doubt; see the notes after the results.", "values": {"mean_charges_e": {"Y": 1.63, "Rh": -2.16, "Al": 1.08}, "mean_basin_volumes_Å3": {"Y": 16.0, "Rh": 27.9, "Al": 13.0}}, "structure": {"cell": {"a": 10.107, "b": 5.465, "c": 7.528, "beta": 104.1}, "sites": [["Y", "8f", 0.1472, 0.145, 0.1492], ["Rh", "8f", 0.1313, 0.3629, 0.5064], ["Al", "4e", 0, 0.6299, 0.25]], "relaxed_in": "r²SCAN", "starting_structure": "a calculated one from the Alexandria database"}, "ground_state": {"method": "r²SCAN", "program": "our DFT code", "energy_above_hull_meV_per_atom": 11, "magnetic_order": "none"}, "notes_on_the_results": {"notes": ["The remaining notes are on the crystal's structure and ground state.", "The crystal lies 11 meV per atom above another structure of this formula, one from Alexandria in space group Immm."]}, "run_times": {"this_property": ["Our DFT code, r²SCAN single point with Bader charges (10 atoms, 450 k-points): 18 s on 16 vCPUs (AMD EPYC)."]}}